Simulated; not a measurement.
{"material": "amorphous Al₀.₈In₀.₂O₁.₅ on GaN", "family": "amorphous insulators on GaN and silicon carbide", "design": {"channel": "GaN", "host": "Al", "guest": "In", "share": 0.2, "nitrogen": 0}, "what": "one periodic stack of amorphous Al₀.₈In₀.₂O₁.₅ and GaN(0001), with two interfaces", "formula": "Al40Ga120In10H18N120O84", "method": "Quenched from the melt with the learned potential PET-MAD, and partly relaxed in r²SCAN with the channel's inner planes held. The barriers use this stack's line-up, HSE06 edges for the channel, and dielectric-dependent PBE0 edges for the vibrating glass. The channel is two mirrored halves, whose backs are capped with hydrogen and face each other across a gap.", "check_against_measurements": {"summary": "Barriers for holes were compared with 18 photoemission values from three groups, mostly of simple oxides on GaN. A change of insulator within one group's values was 0.63 eV off, against 1.03 eV for predicting no change, but among the metal oxides alone it was hardly better than predicting no change. Barriers for electrons failed the same check (1.6 eV off, no better than no change), and oxynitrides, the interface's own dipole and the other properties are unchecked.", "properties": {"barrier for holes": {"bar": "missed, with an error in a change of 0.63 eV, where 0.5 was allowed and predicting no change gives 1.03", "least_change_taken_as_resolved": "0.65 eV"}}, "failed": {"barrier for electrons": "an error in a change of 1.63 eV, against a bar of 0.50 and 1.60 for predicting no change"}}, "known_limit": "Against 12 measured cases on GaN and SiC, ten of this method's conduction edges were within about 0.8 eV, as often high as low. MgO's was about 3 eV too low, and that of an oxide of Al and Ti 1.5 eV too high. So a change in the barrier for electrons between insulators was no better than predicting none.", "caveats": ["By our own rule, a cell is partly crystallised if its cations' strongest Bragg peak is over half a perfect crystal's. Glassy ones have 0.15 to 0.4 of it, and some lie between.", "The hybrid's gaps of these glasses can miss those of real films by about 2 eV either way. Silica's is 9.9 eV against a measured 8.9 (Afanas'ev and Stesmans, 2000), and MgO's barriers on GaN are 2.3 eV for holes and 0.1 for electrons, against a measured 1.2 and 2.8 (Supardan and colleagues, 2019)."], "against_photoemission": "This very pair wasn't compared. In the check's Al₂O₃ on GaN, the insulator's conduction edge over the channel's valence edge is 0.13 eV above the median of 3 series of measurements (whose values span 0.8 eV), and the barrier for holes is within 0.1 eV of the median of 2 series of measurements (whose values span 0.8 eV). This design may miss by another amount.", "quench_ps": 13.8, "partly_crystallised": false, "strongest_bragg_peak_of_the_cations": 0.213, "barriers_ev": {"electrons": 0.583, "holes": 1.837}, "r2scan_gap_at_one_k_point_ev": 2.003, "largest_force_left_ev_angstrom": 0.092, "structure_from_learned_potential": {"lattice_angstrom": [[9.567, 5.524, 0.0], [-9.567, 5.524, 0.0], [0.0, 0.0, 45.766]], "sites_fractional": [["Ga", 0.0033, 0.5011, 0.6144], ["Ga", 0.1706, 0.8347, 0.6132], ["Ga", 0.0017, 0.0086, 0.6118], ["Ga", 0.1801, 0.3405, 0.6142], ["Ga", 0.3445, 0.6725, 0.6134], ["Ga", 0.3338, 0.1619, 0.6141], ["Ga", 0.5076, 0.4984, 0.6142], ["Ga", 0.6735, 0.8423, 0.6122], ["Ga", 0.5051, 0.0036, 0.6119], ["Ga", 0.6658, 0.3333, 0.6117], ["Ga", 0.8344, 0.6708, 0.6134], ["Ga", 0.8368, 0.1728, 0.6103], ["N", 0.1722, 0.6678, 0.6004], ["N", 0.3356, 0.9983, 0.5991], ["N", 0.1736, 0.1718, 0.5991], ["N", 0.3442, 0.5065, 0.5994], ["N", 0.5051, 0.8378, 0.5984], ["N", 0.4967, 0.3297, 0.5987], ["N", 0.6697, 0.6714, 0.5998], ["N", 0.8353, 0.0049, 0.5969], ["N", 0.6681, 0.1691, 0.5971], ["N", 0.8363, 0.5031, 0.5999], ["N", 0.0036, 0.8379, 0.6001], ["N", 0.0107, 0.3399, 0.6001], ["Ga", 0.1677, 0.6667, 0.557], ["Ga", 0.3337, 0.0001, 0.5563], ["Ga", 0.1682, 0.1679, 0.5566], ["Ga", 0.335, 0.5009, 0.5568], ["Ga", 0.5006, 0.8338, 0.5561], ["Ga", 0.4988, 0.3326, 0.5564], ["Ga", 0.6666, 0.667, 0.5567], ["Ga", 0.8333, 0.0002, 0.5553], ["Ga", 0.6664, 0.1667, 0.5554], ["Ga", 0.8338, 0.5003, 0.5567], ["Ga", 0.0004, 0.834, 0.5567], ["Ga", 0.0023, 0.3348, 0.5567], ["N", 0.0, 0.5, 0.5423], ["N", 0.1667, 0.8333, 0.5423], ["N", 0.0, 0.0, 0.5423], ["N", 0.1667, 0.3333, 0.5423], ["N", 0.3333, 0.6667, 0.5423], ["N", 0.3333, 0.1667, 0.5423], ["N", 0.5, 0.5, 0.5423], ["N", 0.6667, 0.8333, 0.5423], ["N", 0.5, 0.0, 0.5423], ["N", 0.6667, 0.3333, 0.5423], ["N", 0.8333, 0.6667, 0.5423], ["N", 0.8333, 0.1667, 0.5423], ["Ga", 0.0, 0.5, 0.4996], ["Ga", 0.1667, 0.8333, 0.4996], ["Ga", 0.0, 0.0, 0.4996], ["Ga", 0.1667, 0.3333, 0.4996], ["Ga", 0.3333, 0.6667, 0.4996], ["Ga", 0.3333, 0.1667, 0.4996], ["Ga", 0.5, 0.5, 0.4996], ["Ga", 0.6667, 0.8333, 0.4996], ["Ga", 0.5, 0.0, 0.4996], ["Ga", 0.6667, 0.3333, 0.4996], ["Ga", 0.8333, 0.6667, 0.4996], ["Ga", 0.8333, 0.1667, 0.4996], ["N", 0.1667, 0.6667, 0.4856], ["N", 0.3333, 1.0, 0.4856], ["N", 0.1667, 0.1667, 0.4856], ["N", 0.3333, 0.5, 0.4856], ["N", 0.5, 0.8333, 0.4856], ["N", 0.5, 0.3333, 0.4856], ["N", 0.6667, 0.6667, 0.4856], ["N", 0.8333, 1.0, 0.4856], ["N", 0.6667, 0.1667, 0.4856], ["N", 0.8333, 0.5, 0.4856], ["N", 0.0, 0.8333, 0.4856], ["N", 1.0, 0.3333, 0.4856], ["Ga", 0.1667, 0.6667, 0.4428], ["Ga", 0.3333, 1.0, 0.4428], ["Ga", 0.1667, 0.1667, 0.4428], ["Ga", 0.3333, 0.5, 0.4428], ["Ga", 0.5, 0.8333, 0.4428], ["Ga", 0.5, 0.3333, 0.4428], ["Ga", 0.6667, 0.6667, 0.4428], ["Ga", 0.8333, 1.0, 0.4428], ["Ga", 0.6667, 0.1667, 0.4428], ["Ga", 0.8333, 0.5, 0.4428], ["Ga", 0.0, 0.8333, 0.4428], ["Ga", 1.0, 0.3333, 0.4428], ["N", 0.0, 0.5, 0.4288], ["N", 0.1667, 0.8333, 0.4288], ["N", 0.0, 0.0, 0.4288], ["N", 0.1667, 0.3333, 0.4288], ["N", 0.3333, 0.6667, 0.4288], ["N", 0.3333, 0.1667, 0.4288], ["N", 0.5, 0.5, 0.4288], ["N", 0.6667, 0.8333, 0.4288], ["N", 0.5, 0.0, 0.4288], ["N", 0.6667, 0.3333, 0.4288], ["N", 0.8333, 0.6667, 0.4288], ["N", 0.8333, 0.1667, 0.4288], ["Ga", 0.0, 0.5, 0.3861], ["Ga", 0.1667, 0.8333, 0.3861], ["Ga", 0.0, 0.0, 0.3861], ["Ga", 0.1667, 0.3333, 0.3861], ["Ga", 0.3333, 0.6667, 0.3861], ["Ga", 0.3333, 0.1667, 0.3861], ["Ga", 0.5, 0.5, 0.3861], ["Ga", 0.6667, 0.8333, 0.3861], ["Ga", 0.5, 0.0, 0.3861], ["Ga", 0.6667, 0.3333, 0.3861], ["Ga", 0.8333, 0.6667, 0.3861], ["Ga", 0.8333, 0.1667, 0.3861], ["N", 0.1667, 0.6667, 0.3721], ["N", 0.3333, 1.0, 0.3721], ["N", 0.1667, 0.1667, 0.3721], ["N", 0.3333, 0.5, 0.3721], ["N", 0.5, 0.8333, 0.3721], ["N", 0.5, 0.3333, 0.3721], ["N", 0.6667, 0.6667, 0.3721], ["N", 0.8333, 1.0, 0.3721], ["N", 0.6667, 0.1667, 0.3721], ["N", 0.8333, 0.5, 0.3721], ["N", 0.0, 0.8333, 0.3721], ["N", 1.0, 0.3333, 0.3721], ["H", 0.3333, 1.0, 0.3498], ["H", 0.1667, 0.1667, 0.3498], ["H", 0.3333, 0.5, 0.3498], ["H", 0.5, 0.8333, 0.3498], ["H", 0.6667, 0.6667, 0.3498], ["H", 0.6667, 0.1667, 0.3498], ["H", 0.8333, 0.5, 0.3498], ["H", 0.0, 0.8333, 0.3498], ["H", 1.0, 0.3333, 0.3498], ["Ga", 0.9891, 0.4901, 0.9967], ["Ga", 0.1616, 0.8291, 0.9996], ["Ga", 0.9964, 0.9977, 0.0035], ["Ga", 0.1622, 0.3301, 0.0024], ["Ga", 0.3265, 0.6598, 0.9991], ["Ga", 0.3249, 0.1638, 0.0007], ["Ga", 0.4936, 0.4993, 0.9986], ["Ga", 0.6614, 0.8286, 0.9991], ["Ga", 0.4918, 0.9972, 0.9977], ["Ga", 0.6583, 0.3285, 0.9978], ["Ga", 0.8243, 0.6624, 1.0], ["Ga", 0.828, 0.1627, 0.9998], ["N", 0.1574, 0.6585, 0.0125], ["N", 0.3275, 0.9969, 0.014], ["N", 0.1625, 0.1646, 0.0158], ["N", 0.3285, 0.4975, 0.0146], ["N", 0.4938, 0.8312, 0.0122], ["N", 0.4946, 0.3324, 0.0132], ["N", 0.6599, 0.6633, 0.0143], ["N", 0.8263, 0.9956, 0.0147], ["N", 0.6597, 0.1625, 0.0125], ["N", 0.8261, 0.4946, 0.0125], ["N", 0.9945, 0.8275, 0.0142], ["N", 0.994, 0.33, 0.0141], ["Ga", 0.165, 0.6648, 0.0557], ["Ga", 0.3329, 0.9995, 0.0564], ["Ga", 0.1669, 0.1668, 0.0578], ["Ga", 0.3337, 0.5003, 0.0568], ["Ga", 0.4994, 0.8334, 0.0557], ["Ga", 0.5, 0.334, 0.056], ["Ga", 0.6658, 0.6663, 0.0565], ["Ga", 0.8318, 0.9994, 0.0569], ["Ga", 0.6655, 0.1662, 0.0558], ["Ga", 0.8327, 0.4989, 0.0557], ["Ga", 0.9995, 0.8319, 0.0568], ["Ga", 0.999, 0.3334, 0.0565], ["N", 0.0, 0.5, 0.0707], ["N", 0.1667, 0.8333, 0.0707], ["N", 0.0, 0.0, 0.0707], ["N", 0.1667, 0.3333, 0.0707], ["N", 0.3333, 0.6667, 0.0707], ["N", 0.3333, 0.1667, 0.0707], ["N", 0.5, 0.5, 0.0707], ["N", 0.6667, 0.8333, 0.0707], ["N", 0.5, 0.0, 0.0707], ["N", 0.6667, 0.3333, 0.0707], ["N", 0.8333, 0.6667, 0.0707], ["N", 0.8333, 0.1667, 0.0707], ["Ga", 0.0, 0.5, 0.1135], ["Ga", 0.1667, 0.8333, 0.1135], ["Ga", 0.0, 0.0, 0.1135], ["Ga", 0.1667, 0.3333, 0.1135], ["Ga", 0.3333, 0.6667, 0.1135], ["Ga", 0.3333, 0.1667, 0.1135], ["Ga", 0.5, 0.5, 0.1135], ["Ga", 0.6667, 0.8333, 0.1135], ["Ga", 0.5, 0.0, 0.1135], ["Ga", 0.6667, 0.3333, 0.1135], ["Ga", 0.8333, 0.6667, 0.1135], ["Ga", 0.8333, 0.1667, 0.1135], ["N", 0.1667, 0.6667, 0.1275], ["N", 0.3333, 1.0, 0.1275], ["N", 0.1667, 0.1667, 0.1275], ["N", 0.3333, 0.5, 0.1275], ["N", 0.5, 0.8333, 0.1275], ["N", 0.5, 0.3333, 0.1275], ["N", 0.6667, 0.6667, 0.1275], ["N", 0.8333, 1.0, 0.1275], ["N", 0.6667, 0.1667, 0.1275], ["N", 0.8333, 0.5, 0.1275], ["N", 0.0, 0.8333, 0.1275], ["N", 1.0, 0.3333, 0.1275], ["Ga", 0.1667, 0.6667, 0.1702], ["Ga", 0.3333, 1.0, 0.1702], ["Ga", 0.1667, 0.1667, 0.1702], ["Ga", 0.3333, 0.5, 0.1702], ["Ga", 0.5, 0.8333, 0.1702], ["Ga", 0.5, 0.3333, 0.1702], ["Ga", 0.6667, 0.6667, 0.1702], ["Ga", 0.8333, 1.0, 0.1702], ["Ga", 0.6667, 0.1667, 0.1702], ["Ga", 0.8333, 0.5, 0.1702], ["Ga", 0.0, 0.8333, 0.1702], ["Ga", 1.0, 0.3333, 0.1702], ["N", 0.0, 0.5, 0.1842], ["N", 0.1667, 0.8333, 0.1842], ["N", 0.0, 0.0, 0.1842], ["N", 0.1667, 0.3333, 0.1842], ["N", 0.3333, 0.6667, 0.1842], ["N", 0.3333, 0.1667, 0.1842], ["N", 0.5, 0.5, 0.1842], ["N", 0.6667, 0.8333, 0.1842], ["N", 0.5, 0.0, 0.1842], ["N", 0.6667, 0.3333, 0.1842], ["N", 0.8333, 0.6667, 0.1842], ["N", 0.8333, 0.1667, 0.1842], ["Ga", 0.0, 0.5, 0.227], ["Ga", 0.1667, 0.8333, 0.227], ["Ga", 0.0, 0.0, 0.227], ["Ga", 0.1667, 0.3333, 0.227], ["Ga", 0.3333, 0.6667, 0.227], ["Ga", 0.3333, 0.1667, 0.227], ["Ga", 0.5, 0.5, 0.227], ["Ga", 0.6667, 0.8333, 0.227], ["Ga", 0.5, 0.0, 0.227], ["Ga", 0.6667, 0.3333, 0.227], ["Ga", 0.8333, 0.6667, 0.227], ["Ga", 0.8333, 0.1667, 0.227], ["N", 0.1667, 0.6667, 0.241], ["N", 0.3333, 1.0, 0.241], ["N", 0.1667, 0.1667, 0.241], ["N", 0.3333, 0.5, 0.241], ["N", 0.5, 0.8333, 0.241], ["N", 0.5, 0.3333, 0.241], ["N", 0.6667, 0.6667, 0.241], ["N", 0.8333, 1.0, 0.241], ["N", 0.6667, 0.1667, 0.241], ["N", 0.8333, 0.5, 0.241], ["N", 0.0, 0.8333, 0.241], ["N", 1.0, 0.3333, 0.241], ["H", 0.3333, 1.0, 0.2633], ["H", 0.1667, 0.1667, 0.2633], ["H", 0.3333, 0.5, 0.2633], ["H", 0.5, 0.8333, 0.2633], ["H", 0.6667, 0.6667, 0.2633], ["H", 0.6667, 0.1667, 0.2633], ["H", 0.8333, 0.5, 0.2633], ["H", 0.0, 0.8333, 0.2633], ["H", 1.0, 0.3333, 0.2633], ["O", 0.701, 0.0504, 0.6932], ["O", 0.8828, 0.3614, 0.7112], ["O", 0.8813, 0.4082, 0.8246], ["O", 0.4855, 0.535, 0.9596], ["Al", 0.2479, 0.4268, 0.7915], ["Al", 0.0117, 0.3193, 0.9415], ["Al", 0.3256, 0.5027, 0.936], ["O", 0.1037, 0.9711, 0.6941], ["In", 0.6835, 0.9853, 0.8385], ["Al", 0.2472, 0.9708, 0.6783], ["Al", 0.4804, 0.1306, 0.7273], ["O", 0.4782, 0.9554, 0.8079], ["Al", 0.6806, 0.6232, 0.6787], ["Al", 0.9168, 0.3033, 0.8008], ["Al", 0.404, 0.8691, 0.7315], ["O", 0.9766, 0.6716, 0.9111], ["O", 0.5878, 0.2228, 0.8016], ["Al", 0.533, 0.1872, 0.8402], ["O", 0.3006, 0.3357, 0.9171], ["O", 0.499, 0.5867, 0.6951], ["Al", 0.665, 0.4965, 0.8756], ["O", 0.5604, 0.4877, 0.6525], ["O", 0.5108, 0.9955, 0.6532], ["Al", 0.9934, 0.6791, 0.6679], ["Al", 0.658, 0.1606, 0.6696], ["Al", 0.5113, 0.5713, 0.781], ["In", 0.268, 0.0048, 0.8869], ["O", 0.815, 0.9167, 0.8552], ["O", 0.8496, 0.1524, 0.96], ["O", 0.0039, 0.1652, 0.9223], ["In", 0.834, 0.161, 0.7299], ["O", 0.5371, 0.0343, 0.7485], ["O", 0.4936, 0.8121, 0.8575], ["Al", 0.8521, 0.0001, 0.9456], ["O", 0.8091, 0.6585, 0.9595], ["O", 0.9857, 0.6209, 0.704], ["In", 0.3132, 0.8064, 0.936], ["O", 0.4425, 0.1571, 0.9066], ["O", 0.032, 0.9865, 0.8076], ["O", 0.8379, 0.8794, 0.9165], ["Al", 0.3357, 0.5338, 0.6766], ["Al", 0.5331, 0.8604, 0.67], ["O", 0.7936, 0.2222, 0.7716], ["O", 0.0659, 0.5775, 0.8613], ["Al", 0.3573, 0.8509, 0.8519], ["Al", 0.8409, 0.053, 0.669], ["O", 0.66, 0.5479, 0.9123], ["Al", 0.7485, 0.738, 0.8448], ["O", 0.7576, 0.7495, 0.8065], ["O", 0.2937, 0.826, 0.8909], ["O", 0.3806, 0.0268, 0.8491], ["O", 0.2981, 0.7744, 0.759], ["O", 0.6293, 0.311, 0.9572], ["Al", 0.9871, 0.6787, 0.8735], ["O", 0.3505, 0.971, 0.7088], ["O", 0.9683, 0.1309, 0.6993], ["O", 0.5988, 0.7207, 0.7577], ["O", 0.8759, 0.7853, 0.7588], ["O", 0.6919, 0.4891, 0.6992], ["Al", 0.0548, 0.1408, 0.8253], ["Al", 0.8212, 0.643, 0.7834], ["Al", 0.0839, 0.8585, 0.8182], ["O", 0.816, 0.1839, 0.6498], ["In", 0.8004, 0.484, 0.9319], ["O", 0.6323, 0.291, 0.6502], ["O", 0.5846, 0.2178, 0.6983], ["O", 0.1575, 0.8194, 0.655], ["O", 0.3174, 0.1681, 0.9602], ["O", 0.5181, 0.3356, 0.8558], ["O", 0.8455, 0.9966, 0.749], ["O", 0.8442, 0.6817, 0.6548], ["O", 0.0035, 0.5282, 0.6549], ["Al", 0.1775, 0.0857, 0.783], ["O", 0.4726, 0.6455, 0.9126], ["O", 0.1307, 0.0245, 0.9135], ["Al", 0.8244, 0.4853, 0.7209], ["O", 0.6261, 0.5061, 0.7881], ["O", 0.3601, 0.4352, 0.7589], ["O", 0.9639, 0.3079, 0.8759], ["O", 0.3176, 0.6477, 0.9586], ["O", 0.8226, 0.6382, 0.8576], ["Al", 0.5859, 0.7267, 0.7199], ["In", 0.3363, 0.3322, 0.8736], ["Al", 0.7639, 0.8622, 0.7764], ["O", 0.2011, 0.1353, 0.7469], ["Al", 0.351, 0.2961, 0.7383], ["O", 0.096, 0.4483, 0.7965], ["O", 0.6948, 0.9609, 0.794], ["O", 0.2286, 0.7475, 0.8228], ["Al", 0.5468, 0.3435, 0.6789], ["O", 0.7678, 0.4109, 0.8852], ["O", 0.2882, 0.5002, 0.8667], ["Al", 0.1196, 0.4646, 0.8813], ["O", 0.7486, 0.7779, 0.7017], ["O", 0.4892, 0.8097, 0.708], ["O", 0.3955, 0.5613, 0.8071], ["In", 0.1639, 0.1823, 0.6782], ["O", 0.7958, 0.484, 0.7587], ["O", 0.5861, 0.612, 0.8602], ["Al", 0.1777, 0.1814, 0.9389], ["O", 0.9188, 0.1716, 0.8213], ["Al", 0.6298, 0.3579, 0.7762], ["Al", 0.4599, 0.6506, 0.8738], ["In", 0.9708, 0.0342, 0.8867], ["O", 0.3955, 0.6905, 0.6534], ["O", 0.2285, 0.959, 0.7924], ["O", 0.1646, 0.3273, 0.9618], ["In", 0.9474, 0.9229, 0.7231], ["O", 0.156, 0.822, 0.9591], ["O", 0.0065, 0.0085, 0.9632], ["O", 0.945, 0.4327, 0.9571], ["O", 0.1951, 0.507, 0.6977], ["O", 0.1502, 0.4671, 0.9189], ["Al", 0.0352, 0.4873, 0.6923], ["O", 0.6894, 0.8816, 0.6525], ["O", 0.3057, 0.1186, 0.6541], ["In", 0.9889, 0.8288, 0.9378], ["O", 0.1421, 0.16, 0.8587], ["O", 0.6763, 0.1646, 0.852], ["O", 0.9867, 0.0607, 0.6487], ["Al", 0.3155, 0.8563, 0.7918], ["O", 0.1935, 0.2466, 0.8003], ["O", 0.6899, 0.8373, 0.9589], ["O", 0.2431, 0.3741, 0.6534], ["O", 0.9788, 0.6798, 0.8048], ["O", 0.0842, 0.8512, 0.8571], ["O", 0.376, 0.2917, 0.6999], ["Al", 0.6188, 0.072, 0.7845], ["Al", 0.6265, 0.6628, 0.9358], ["Al", 0.8308, 0.3281, 0.8614], ["O", 0.4914, 0.2661, 0.7499], ["Al", 0.0559, 0.5743, 0.8207], ["Al", 0.468, 0.1669, 0.9435], ["O", 0.4621, 0.0056, 0.9571]]}, "structure_after_r2scan": {"lattice_angstrom": [[9.567, 5.524, 0.0], [-9.567, 5.524, 0.0], [0.0, 0.0, 45.766]], "sites_fractional": [["Ga", 0.003, 0.5005, 0.6145], ["Ga", 0.17, 0.8337, 0.6133], ["Ga", 0.0011, 0.008, 0.6121], ["Ga", 0.1799, 0.3397, 0.6145], ["Ga", 0.3443, 0.6714, 0.6137], ["Ga", 0.3328, 0.1607, 0.6142], ["Ga", 0.5077, 0.4974, 0.6146], ["Ga", 0.6734, 0.8416, 0.6124], ["Ga", 0.5047, 0.0025, 0.6121], ["Ga", 0.6652, 0.3321, 0.6121], ["Ga", 0.834, 0.6699, 0.6137], ["Ga", 0.8365, 0.1724, 0.6107], ["N", 0.1721, 0.6671, 0.6005], ["N", 0.3353, 0.9974, 0.5993], ["N", 0.1731, 0.1712, 0.5992], ["N", 0.3442, 0.5056, 0.5997], ["N", 0.5048, 0.837, 0.5985], ["N", 0.4967, 0.3289, 0.5989], ["N", 0.6696, 0.6706, 0.6], ["N", 0.8351, 0.0047, 0.5971], ["N", 0.6679, 0.1684, 0.5974], ["N", 0.8358, 0.5022, 0.6001], ["N", 0.0033, 0.8373, 0.6003], ["N", 0.0103, 0.3391, 0.6003], ["Ga", 0.1677, 0.6666, 0.557], ["Ga", 0.3337, 0.0, 0.5564], ["Ga", 0.1681, 0.1679, 0.5567], ["Ga", 0.3351, 0.5008, 0.5569], ["Ga", 0.5006, 0.8338, 0.5562], ["Ga", 0.4988, 0.3325, 0.5565], ["Ga", 0.6667, 0.667, 0.5568], ["Ga", 0.8332, 0.0003, 0.5555], ["Ga", 0.6663, 0.1666, 0.5556], ["Ga", 0.8337, 0.5002, 0.5569], ["Ga", 0.0003, 0.834, 0.5568], ["Ga", 0.0023, 0.3347, 0.5568], ["N", 0.0, 0.5, 0.5423], ["N", 0.1667, 0.8333, 0.5423], ["N", 0.0, 0.0, 0.5423], ["N", 0.1667, 0.3333, 0.5423], ["N", 0.3333, 0.6667, 0.5423], ["N", 0.3333, 0.1667, 0.5423], ["N", 0.5, 0.5, 0.5423], ["N", 0.6667, 0.8333, 0.5423], ["N", 0.5, 0.0, 0.5423], ["N", 0.6667, 0.3333, 0.5423], ["N", 0.8333, 0.6667, 0.5423], ["N", 0.8333, 0.1667, 0.5423], ["Ga", 0.0, 0.5, 0.4996], ["Ga", 0.1667, 0.8333, 0.4996], ["Ga", 0.0, 0.0, 0.4996], ["Ga", 0.1667, 0.3333, 0.4996], ["Ga", 0.3333, 0.6667, 0.4996], ["Ga", 0.3333, 0.1667, 0.4996], ["Ga", 0.5, 0.5, 0.4996], ["Ga", 0.6667, 0.8333, 0.4996], ["Ga", 0.5, 0.0, 0.4996], ["Ga", 0.6667, 0.3333, 0.4996], ["Ga", 0.8333, 0.6667, 0.4996], ["Ga", 0.8333, 0.1667, 0.4996], ["N", 0.1667, 0.6667, 0.4856], ["N", 0.3333, 1.0, 0.4856], ["N", 0.1667, 0.1667, 0.4856], ["N", 0.3333, 0.5, 0.4856], ["N", 0.5, 0.8333, 0.4856], ["N", 0.5, 0.3333, 0.4856], ["N", 0.6667, 0.6667, 0.4856], ["N", 0.8333, 1.0, 0.4856], ["N", 0.6667, 0.1667, 0.4856], ["N", 0.8333, 0.5, 0.4856], ["N", 0.0, 0.8333, 0.4856], ["N", 1.0, 0.3333, 0.4856], ["Ga", 0.1667, 0.6667, 0.4428], ["Ga", 0.3333, 1.0, 0.4428], ["Ga", 0.1667, 0.1667, 0.4428], ["Ga", 0.3333, 0.5, 0.4428], ["Ga", 0.5, 0.8333, 0.4428], ["Ga", 0.5, 0.3333, 0.4428], ["Ga", 0.6667, 0.6667, 0.4428], ["Ga", 0.8333, 1.0, 0.4428], ["Ga", 0.6667, 0.1667, 0.4428], ["Ga", 0.8333, 0.5, 0.4428], ["Ga", 0.0, 0.8333, 0.4428], ["Ga", 1.0, 0.3333, 0.4428], ["N", 0.0, 0.5, 0.4288], ["N", 0.1667, 0.8333, 0.4288], ["N", 0.0, 0.0, 0.4288], ["N", 0.1667, 0.3333, 0.4288], ["N", 0.3333, 0.6667, 0.4288], ["N", 0.3333, 0.1667, 0.4288], ["N", 0.5, 0.5, 0.4288], ["N", 0.6667, 0.8333, 0.4288], ["N", 0.5, 0.0, 0.4288], ["N", 0.6667, 0.3333, 0.4288], ["N", 0.8333, 0.6667, 0.4288], ["N", 0.8333, 0.1667, 0.4288], ["Ga", 0.0, 0.5, 0.3861], ["Ga", 0.1667, 0.8333, 0.3861], ["Ga", 0.0, 0.0, 0.3861], ["Ga", 0.1667, 0.3333, 0.3861], ["Ga", 0.3333, 0.6667, 0.3861], ["Ga", 0.3333, 0.1667, 0.3861], ["Ga", 0.5, 0.5, 0.3861], ["Ga", 0.6667, 0.8333, 0.3861], ["Ga", 0.5, 0.0, 0.3861], ["Ga", 0.6667, 0.3333, 0.3861], ["Ga", 0.8333, 0.6667, 0.3861], ["Ga", 0.8333, 0.1667, 0.3861], ["N", 0.1667, 0.6667, 0.3721], ["N", 0.3333, 1.0, 0.3721], ["N", 0.1667, 0.1667, 0.3721], ["N", 0.3333, 0.5, 0.3721], ["N", 0.5, 0.8333, 0.3721], ["N", 0.5, 0.3333, 0.3721], ["N", 0.6667, 0.6667, 0.3721], ["N", 0.8333, 1.0, 0.3721], ["N", 0.6667, 0.1667, 0.3721], ["N", 0.8333, 0.5, 0.3721], ["N", 0.0, 0.8333, 0.3721], ["N", 1.0, 0.3333, 0.3721], ["H", 0.3333, 1.0, 0.3498], ["H", 0.1667, 0.1667, 0.3498], ["H", 0.3333, 0.5, 0.3498], ["H", 0.5, 0.8333, 0.3498], ["H", 0.6667, 0.6667, 0.3498], ["H", 0.6667, 0.1667, 0.3498], ["H", 0.8333, 0.5, 0.3498], ["H", 0.0, 0.8333, 0.3498], ["H", 1.0, 0.3333, 0.3498], ["Ga", 0.9914, 0.4911, 0.997], ["Ga", 0.1647, 0.8306, 0.9996], ["Ga", 0.9991, 0.9991, 0.0036], ["Ga", 0.165, 0.3321, 0.0025], ["Ga", 0.3286, 0.6619, 0.9992], ["Ga", 0.3275, 0.1655, 0.0008], ["Ga", 0.4962, 0.5016, 0.9987], ["Ga", 0.6642, 0.83, 0.9991], ["Ga", 0.4942, 0.999, 0.9977], ["Ga", 0.6607, 0.3303, 0.9981], ["Ga", 0.8282, 0.6638, 0.0005], ["Ga", 0.8306, 0.1641, 0.9998], ["N", 0.1595, 0.6598, 0.0126], ["N", 0.3299, 0.9987, 0.014], ["N", 0.165, 0.1665, 0.0157], ["N", 0.3311, 0.4996, 0.0146], ["N", 0.4966, 0.8329, 0.0121], ["N", 0.4969, 0.3343, 0.0132], ["N", 0.6629, 0.6648, 0.0143], ["N", 0.8288, 0.9969, 0.0146], ["N", 0.6624, 0.1641, 0.0125], ["N", 0.8286, 0.4952, 0.0127], ["N", 0.9979, 0.8294, 0.0143], ["N", 0.9964, 0.3311, 0.0142], ["Ga", 0.1652, 0.665, 0.0558], ["Ga", 0.3331, 0.9997, 0.0564], ["Ga", 0.1672, 0.1671, 0.0577], ["Ga", 0.3339, 0.5006, 0.0568], ["Ga", 0.4997, 0.8337, 0.0557], ["Ga", 0.5002, 0.3343, 0.056], ["Ga", 0.666, 0.6665, 0.0565], ["Ga", 0.832, 0.9996, 0.0569], ["Ga", 0.6657, 0.1662, 0.0558], ["Ga", 0.8329, 0.4989, 0.0559], ["Ga", 1.0, 0.8321, 0.0569], ["Ga", 0.9993, 0.3336, 0.0566], ["N", 0.0, 0.5, 0.0707], ["N", 0.1667, 0.8333, 0.0707], ["N", 0.0, 0.0, 0.0707], ["N", 0.1667, 0.3333, 0.0707], ["N", 0.3333, 0.6667, 0.0707], ["N", 0.3333, 0.1667, 0.0707], ["N", 0.5, 0.5, 0.0707], ["N", 0.6667, 0.8333, 0.0707], ["N", 0.5, 0.0, 0.0707], ["N", 0.6667, 0.3333, 0.0707], ["N", 0.8333, 0.6667, 0.0707], ["N", 0.8333, 0.1667, 0.0707], ["Ga", 0.0, 0.5, 0.1135], ["Ga", 0.1667, 0.8333, 0.1135], ["Ga", 0.0, 0.0, 0.1135], ["Ga", 0.1667, 0.3333, 0.1135], ["Ga", 0.3333, 0.6667, 0.1135], ["Ga", 0.3333, 0.1667, 0.1135], ["Ga", 0.5, 0.5, 0.1135], ["Ga", 0.6667, 0.8333, 0.1135], ["Ga", 0.5, 0.0, 0.1135], ["Ga", 0.6667, 0.3333, 0.1135], ["Ga", 0.8333, 0.6667, 0.1135], ["Ga", 0.8333, 0.1667, 0.1135], ["N", 0.1667, 0.6667, 0.1275], ["N", 0.3333, 1.0, 0.1275], ["N", 0.1667, 0.1667, 0.1275], ["N", 0.3333, 0.5, 0.1275], ["N", 0.5, 0.8333, 0.1275], ["N", 0.5, 0.3333, 0.1275], ["N", 0.6667, 0.6667, 0.1275], ["N", 0.8333, 1.0, 0.1275], ["N", 0.6667, 0.1667, 0.1275], ["N", 0.8333, 0.5, 0.1275], ["N", 0.0, 0.8333, 0.1275], ["N", 1.0, 0.3333, 0.1275], ["Ga", 0.1667, 0.6667, 0.1702], ["Ga", 0.3333, 1.0, 0.1702], ["Ga", 0.1667, 0.1667, 0.1702], ["Ga", 0.3333, 0.5, 0.1702], ["Ga", 0.5, 0.8333, 0.1702], ["Ga", 0.5, 0.3333, 0.1702], ["Ga", 0.6667, 0.6667, 0.1702], ["Ga", 0.8333, 1.0, 0.1702], ["Ga", 0.6667, 0.1667, 0.1702], ["Ga", 0.8333, 0.5, 0.1702], ["Ga", 0.0, 0.8333, 0.1702], ["Ga", 1.0, 0.3333, 0.1702], ["N", 0.0, 0.5, 0.1842], ["N", 0.1667, 0.8333, 0.1842], ["N", 0.0, 0.0, 0.1842], ["N", 0.1667, 0.3333, 0.1842], ["N", 0.3333, 0.6667, 0.1842], ["N", 0.3333, 0.1667, 0.1842], ["N", 0.5, 0.5, 0.1842], ["N", 0.6667, 0.8333, 0.1842], ["N", 0.5, 0.0, 0.1842], ["N", 0.6667, 0.3333, 0.1842], ["N", 0.8333, 0.6667, 0.1842], ["N", 0.8333, 0.1667, 0.1842], ["Ga", 0.0, 0.5, 0.227], ["Ga", 0.1667, 0.8333, 0.227], ["Ga", 0.0, 0.0, 0.227], ["Ga", 0.1667, 0.3333, 0.227], ["Ga", 0.3333, 0.6667, 0.227], ["Ga", 0.3333, 0.1667, 0.227], ["Ga", 0.5, 0.5, 0.227], ["Ga", 0.6667, 0.8333, 0.227], ["Ga", 0.5, 0.0, 0.227], ["Ga", 0.6667, 0.3333, 0.227], ["Ga", 0.8333, 0.6667, 0.227], ["Ga", 0.8333, 0.1667, 0.227], ["N", 0.1667, 0.6667, 0.241], ["N", 0.3333, 1.0, 0.241], ["N", 0.1667, 0.1667, 0.241], ["N", 0.3333, 0.5, 0.241], ["N", 0.5, 0.8333, 0.241], ["N", 0.5, 0.3333, 0.241], ["N", 0.6667, 0.6667, 0.241], ["N", 0.8333, 1.0, 0.241], ["N", 0.6667, 0.1667, 0.241], ["N", 0.8333, 0.5, 0.241], ["N", 0.0, 0.8333, 0.241], ["N", 1.0, 0.3333, 0.241], ["H", 0.3333, 1.0, 0.2633], ["H", 0.1667, 0.1667, 0.2633], ["H", 0.3333, 0.5, 0.2633], ["H", 0.5, 0.8333, 0.2633], ["H", 0.6667, 0.6667, 0.2633], ["H", 0.6667, 0.1667, 0.2633], ["H", 0.8333, 0.5, 0.2633], ["H", 0.0, 0.8333, 0.2633], ["H", 1.0, 0.3333, 0.2633], ["O", 0.6998, 0.0475, 0.6935], ["O", 0.882, 0.3593, 0.7119], ["O", 0.8811, 0.408, 0.8248], ["O", 0.488, 0.5395, 0.9597], ["Al", 0.246, 0.4255, 0.791], ["Al", 0.0167, 0.3222, 0.9413], ["Al", 0.3279, 0.5069, 0.9363], ["O", 0.1017, 0.9675, 0.6947], ["In", 0.7027, 0.9971, 0.8398], ["Al", 0.244, 0.9677, 0.6783], ["Al", 0.4773, 0.1284, 0.7274], ["O", 0.4641, 0.9428, 0.8078], ["Al", 0.6789, 0.6206, 0.6792], ["Al", 0.9144, 0.3022, 0.8008], ["Al", 0.3996, 0.8656, 0.7309], ["O", 0.982, 0.6748, 0.911], ["O", 0.5863, 0.2194, 0.8022], ["Al", 0.5387, 0.1963, 0.8413], ["O", 0.3076, 0.3425, 0.9171], ["O", 0.4952, 0.582, 0.6959], ["Al", 0.6688, 0.5013, 0.8765], ["O", 0.5599, 0.4859, 0.6529], ["O", 0.5107, 0.9936, 0.6534], ["Al", 0.9918, 0.6765, 0.6682], ["Al", 0.6569, 0.158, 0.6699], ["Al", 0.5095, 0.5689, 0.7815], ["In", 0.2758, 0.0034, 0.8869], ["O", 0.8247, 0.9191, 0.8557], ["O", 0.8558, 0.1544, 0.9601], ["O", 0.0121, 0.1688, 0.9223], ["In", 0.8311, 0.1581, 0.7304], ["O", 0.5286, 0.0286, 0.7493], ["O", 0.5058, 0.8225, 0.8566], ["Al", 0.8586, 0.0028, 0.9456], ["O", 0.8205, 0.6602, 0.9602], ["O", 0.9843, 0.6181, 0.7043], ["In", 0.3192, 0.8096, 0.935], ["O", 0.4473, 0.161, 0.9065], ["O", 0.0328, 0.9874, 0.8083], ["O", 0.8455, 0.884, 0.9164], ["Al", 0.3338, 0.5316, 0.6768], ["Al", 0.5334, 0.8588, 0.6702], ["O", 0.7885, 0.2183, 0.7722], ["O", 0.0644, 0.5781, 0.8612], ["Al", 0.3758, 0.8656, 0.8463], ["Al", 0.8401, 0.0508, 0.6693], ["O", 0.664, 0.5537, 0.9131], ["Al", 0.7504, 0.7396, 0.8451], ["O", 0.7548, 0.7488, 0.8068], ["O", 0.3061, 0.8302, 0.8898], ["O", 0.3854, 0.0359, 0.8484], ["O", 0.2896, 0.7659, 0.7574], ["O", 0.6331, 0.3144, 0.9575], ["Al", 0.991, 0.6832, 0.8735], ["O", 0.3486, 0.9696, 0.7086], ["O", 0.9666, 0.1278, 0.6999], ["O", 0.5949, 0.7192, 0.7583], ["O", 0.8726, 0.7837, 0.7592], ["O", 0.6911, 0.4873, 0.6998], ["Al", 0.0572, 0.1429, 0.8256], ["Al", 0.8186, 0.6418, 0.7837], ["Al", 0.0834, 0.8575, 0.8183], ["O", 0.8149, 0.1816, 0.6503], ["In", 0.8048, 0.488, 0.9324], ["O", 0.6311, 0.2883, 0.6507], ["O", 0.586, 0.2161, 0.6991], ["O", 0.1556, 0.8164, 0.6552], ["O", 0.3222, 0.1724, 0.9602], ["O", 0.5244, 0.3434, 0.8563], ["O", 0.8444, 0.9959, 0.7499], ["O", 0.8429, 0.6797, 0.6552], ["O", 0.0019, 0.5259, 0.6551], ["Al", 0.1737, 0.0835, 0.7826], ["O", 0.475, 0.6532, 0.9127], ["O", 0.1404, 0.0287, 0.9136], ["Al", 0.8236, 0.4831, 0.7213], ["O", 0.6243, 0.5035, 0.7885], ["O", 0.3598, 0.4344, 0.7589], ["O", 0.9678, 0.3129, 0.8766], ["O", 0.3204, 0.6513, 0.9588], ["O", 0.8251, 0.6411, 0.8581], ["Al", 0.5815, 0.7225, 0.7203], ["In", 0.3417, 0.3411, 0.8734], ["Al", 0.759, 0.8608, 0.7769], ["O", 0.1988, 0.1355, 0.7467], ["Al", 0.3506, 0.295, 0.7384], ["O", 0.0939, 0.4465, 0.7963], ["O", 0.6898, 0.9598, 0.7951], ["O", 0.2238, 0.7474, 0.8218], ["Al", 0.5473, 0.3414, 0.6793], ["O", 0.7705, 0.4144, 0.886], ["O", 0.2926, 0.5085, 0.8671], ["Al", 0.1235, 0.4707, 0.8815], ["O", 0.7446, 0.7742, 0.7024], ["O", 0.4877, 0.8077, 0.708], ["O", 0.3925, 0.5567, 0.8075], ["In", 0.1621, 0.1788, 0.6785], ["O", 0.7944, 0.482, 0.7591], ["O", 0.5892, 0.617, 0.8613], ["Al", 0.1856, 0.1869, 0.9385], ["O", 0.9191, 0.1722, 0.8218], ["Al", 0.6291, 0.3552, 0.7766], ["Al", 0.464, 0.66, 0.8738], ["In", 0.9822, 0.0364, 0.887], ["O", 0.3952, 0.6885, 0.6537], ["O", 0.2222, 0.9543, 0.791], ["O", 0.1705, 0.3322, 0.9618], ["In", 0.9438, 0.9201, 0.7235], ["O", 0.1628, 0.8247, 0.9591], ["O", 0.0114, 0.0103, 0.9634], ["O", 0.9487, 0.4335, 0.9573], ["O", 0.1935, 0.5058, 0.6981], ["O", 0.1539, 0.4716, 0.919], ["Al", 0.0329, 0.4842, 0.6924], ["O", 0.6892, 0.8798, 0.6527], ["O", 0.3015, 0.1148, 0.6541], ["In", 0.9955, 0.8318, 0.9381], ["O", 0.1477, 0.169, 0.8586], ["O", 0.6806, 0.1694, 0.8527], ["O", 0.9859, 0.0586, 0.6491], ["Al", 0.3046, 0.8491, 0.7897], ["O", 0.1915, 0.2455, 0.7997], ["O", 0.6951, 0.8386, 0.9588], ["O", 0.2411, 0.3715, 0.654], ["O", 0.9752, 0.6784, 0.805], ["O", 0.0865, 0.8552, 0.8572], ["O", 0.3764, 0.2869, 0.7002], ["Al", 0.6108, 0.0667, 0.7855], ["Al", 0.6257, 0.667, 0.9356], ["Al", 0.8353, 0.3341, 0.8621], ["O", 0.4892, 0.2632, 0.7505], ["Al", 0.0541, 0.574, 0.8207], ["Al", 0.4725, 0.1704, 0.9434], ["O", 0.4658, 0.009, 0.9571]]}, "definitions": "The barrier for holes is the channel's valence edge less the insulator's, and that for electrons is the insulator's conduction edge less the channel's. By our own rule, the glass's valence edge passes over one filled level for every 20 anions, which in oxides usually puts it 0.2 to 0.7 eV under the highest, and with nitrogen can put it further. Its conduction edge passes over up to as many empty levels that are spread over fewer than ten atoms.", "run_times": ["r²SCAN and HSE06 on the channel's crystal (4 atoms): 11 s on 16 vCPUs (Intel Xeon).", "melt, quench and vibrations of the glass with PET-MAD, 6 runs (125 atoms): 2,620 to 3,454 s each on 4 vCPUs (AMD EPYC).", "r²SCAN relaxation of the glass in the DFT code, 6 runs (125 atoms): 129 to 639 s each on 16 vCPUs (AMD EPYC, Intel Xeon).", "levels of the glass in the DFT code, once with HSE06 and twice with dielectric-dependent PBE0, 6 runs (125 atoms): 150 to 293 s each on 16 vCPUs (AMD EPYC, Intel Xeon).", "melt and quench of the insulator on the channel with PET-MAD, 10 runs (302 atoms): 813 to 5,511 s each on 16 vCPUs (AMD EPYC, Intel Xeon).", "r²SCAN relaxation of the stack in the DFT code, 10 runs (392 atoms): 219 to 1,304 s each on 16 vCPUs (AMD EPYC, Intel Xeon)."]}